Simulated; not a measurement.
{"formula": "BaSr2Ca", "space_group": "Fm-3m", "property": "surface energy and work function", "of": {"face": "(1 0 0)", "termination": "half a plane of Sr, with BaCa at 2.38 Å beneath it as cut"}, "method": {"name": "r²SCAN on a slab", "program": "dft", "known_error": "In our r²SCAN tests, work functions were 0.2 eV too low on average and up to 0.7 (37 faces of 16 crystals), and five elements' mean surface energies within 21% of measurement; compounds' are untested."}, "notes": ["The surface stress is rough: in our test on one face of a metal, it went from 0.8 to 1.9 N/m with the mesh and the thickness.", "The cut leaves half of one plane on each side, and a face that ends in a whole plane can have very different values.", "The cut breaks 8.8 Ba–Sr (4.12 Å), 8.8 Sr–Ca (4.12 Å), 8.8 Sr–Sr (4.76 Å) and 4.4 Ba–Ca (4.76 Å) bonds per nm², for the two new faces together.", "The slab is bare and stoichiometric. A learned potential (PET-OMat) chose its cut and starting positions, from which r²SCAN relaxed it. A reconstruction may have been missed, and no other thickness was tried."], "values": {"surface_energy_J_per_m2": 0.47, "work_function_eV": 2.51, "tensile_surface_stress_averaged_over_directions_N_per_m": 0.3, "outer_atoms_move_out_from_slab_middle_A": {"Sr": -0.05}}, "structure": {"cell": {"a": 9.514}, "sites": [["Ba", "4a", 0, 0, 0], ["Sr", "8c", 0.25, 0.25, 0.25], ["Ca", "4b", 0.5, 0.5, 0.5]], "relaxed_in": "r²SCAN", "starting_structure": "a calculated one from the Alexandria database", "slab": {"atoms": 24, "thickness_A": 14.3, "surface_cell": {"a": 6.73, "b": 13.46, "gamma": 90.0}}}, "ground_state": {"method": "r²SCAN", "program": "dft", "energy_above_hull_meV_per_atom": 28, "magnetic_order": "none"}, "notes_on_the_results": {"notes": ["Another cut of this face gives 0.39 J/m², as the mean of its two sides."]}, "run_times": {"this_property": ["The learned potential PET-OMat, first guess at the structure, which DFT may not use (4 atoms): 14 s on 4 vCPUs (AMD EPYC).", "The learned potential PET-OMat, screening and relaxations of candidate slabs, 3 runs (at most 112 atoms): from 22 s (1 face) to 69 s (9 faces) on 16 vCPUs (Intel Xeon), summing to 2.0 min.", "r²SCAN relaxation in a fixed cell, 5 runs (cell with vacuum): from 12 s (12 atoms, 36 k-points, 4 steps) to 3.0 min (24 atoms, 24 k-points, 4 steps) on 16 vCPUs, summing to 4.3 min.", "r²SCAN single point, 6 runs: from 18 s (12 atoms, 81 k-points, cell with vacuum) to 85 s (24 atoms, 45 k-points, cell with vacuum) on 16 vCPUs, summing to 4.6 min.", "r²SCAN single point, 4 runs: from 17 s (4 atoms, 972 k-points) to 30 s (4 atoms, 1,080 k-points) on 4 vCPUs (AMD EPYC), summing to 92 s.", "Together these used 3.0 vCPU-hours.", "These runs were for 5 cuts of its faces together."]}}